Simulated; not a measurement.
{"formula": "SrCdSn", "space_group": "P6_3mc", "property": "band gap", "method": {"name": "HSE06, without phonons or spin–orbit coupling, but for the values that name the coupling", "program": "dft", "known_error": "In our tests HSE06 closed several narrow gaps, of up to 0.3 eV, and an optical one of 0.75 eV. A zero can also be false where the real crystal has a lower symmetry."}, "caution": "The crystal's structure or ground state is in some doubt; see the notes after the results.", "structure": {"cell": {"a": 4.971, "c": 8.203}, "sites": [["Sr", "2a", 0, 0, 0], ["Cd", "2b", "1/3", "2/3", 0.2053], ["Sn", "2b", "1/3", "2/3", 0.7904]], "relaxed_in": "r²SCAN", "starting_structure": "a calculated one from the Open Quantum Materials Database"}, "values": {"band_gap_eV": 0.0, "band_gap_with_spin_orbit_eV": 0.0}, "ground_state": {"method": "r²SCAN", "program": "dft", "energy_above_hull_meV_per_atom": 0, "band_gap_eV": 0.0, "band_gap_with_spin_orbit_eV": 0.0, "magnetic_order": "none"}, "notes_on_the_results": {"notes": ["The valence and conduction bands overlap, by at least 0.15 eV.", "When HSE06 is made self-consistent with spin–orbit coupling, any gap is still under 0.05 eV.", "The remaining notes are on the crystal's structure and ground state.", "The ground state's bands, in r²SCAN, touch or overlap only slightly, and that functional can close a real gap."]}, "run_times": {"this_property": ["HSE06 single point with band energies (6 atoms, 144 k-points, bands at 1 k-point): 27 s on 16 vCPUs (Intel Xeon).", "HSE06+SOC single point (6 atoms, 144 k-points): 3.1 min on 16 vCPUs (Intel Xeon).", "Together these used 57 vCPU-minutes."]}}